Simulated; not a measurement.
{"material": "Co(0001) on WSi₂(001) (molybdenum disilicide structure)", "family": "metal films on ceramics with which they would react", "design": {"metal": "Co(0001)", "substrate": "WSi2(001)"}, "interface": "Co(0001) on WSi₂(001) (molybdenum disilicide structure)", "metal_structure": "hcp", "model": "A clean film on a clean face, at 0 K. It is strained to a common cell with at least six of its atoms to a layer, and never to a smaller one or a multiple of that, even where the two lattices match, so it usually meets the face at many different sites. The work of adhesion is the work to part them, or twice the metal's surface energy if that is less. The contact angle follows from it by the Young–Dupré equation.", "method": "r²SCAN+rVV10 with PAW at 450 eV, in the DFT code. The learned potential PET-MAD searched for the face's reconstruction and the film's placing, and DFT relaxed the lowest that it found, with the ceramic's lower half held and the film's outer layers rigid. There is no dipole correction. Each material's crystal and surface energy, and an insulator's band edges, were calculated once beforehand, and aren't among this design's timed runs.", "check_against_measurements": {"summary": "This method failed its check. On 45 pairs that would react, changes in the work of adhesion were 1.3 J/m² from those of liquid drops, mostly read at second hand, where 0.45 was allowed and predicting none gives 0.94. Under half of the large changes had the right sign. The drops' works were divided by 0.78, for temperature. A real drop lies on the products of its reaction, while this film lies on the unreacted crystal. The angle was not scored, and the height and any barrier are unchecked.", "properties": {}}, "warnings": ["The pair was screened for reactions by a potential with no spin, which can miss this metal's."], "work_of_adhesion_J_per_m2": 4.09, "work_to_part_J_per_m2": 4.09, "work_to_part_before_sides_relax_J_per_m2": 4.38, "work_to_part_by_PET_MAD_J_per_m2": 4.47, "contact_angle_degrees": 53, "metal_surface_energy_J_per_m2": 2.55, "ceramic_surface_energy_mean_of_both_faces_J_per_m2": 2.97, "first_layer_above_highest_ceramic_atom_angstrom": 1.82, "first_layer_to_nearest_ceramic_atom": {"Co–Si": {"least_angstrom": 2.19, "mean_angstrom": 2.31}, "Co–W": {"least_angstrom": 3.04, "mean_angstrom": 3.32}}, "in_the_top_angstrom_of_a_cell_of_the_bare_face": "1 Si", "area_angstrom2": 61.6, "film_principal_strains": [0.0227, -0.045], "angle_as_laid_between_film_shortest_in_plane_bond_and_face_shortest_repeat_degrees": 0.0, "k_mesh": [4, 3, 1], "crystals": ["WSi₂ is indexed in I4/mmm, with a = 3.205 Å, c = 7.796 Å, as DFT relaxed it. It started from the Crystallography Open Database's entry 1532195, which PET-MAD relaxed first."], "structure_relaxed_by_PET_MAD": {"cell_angstrom": [[3.205, 6.411, 0.0], [-6.411, 6.411, 0.0], [0.0, 0.0, 28.987]], "elements": ["Si", "Si", "Si", "Si", "Si", "Si", "W", "W", "W", "W", "W", "W", "Si", "Si", "Si", "Si", "Si", "Si", "Si", "Si", "Si", "Si", "Si", "Si", "W", "W", "W", "W", "W", "W", "Si", "Si", "Si", "Si", "Si", "Si", "Si", "Si", "Si", "Si", "Si", "Si", "W", "W", "W", "W", "W", "W", "Si", "Si", "Si", "Si", "Si", "Si", "Co", "Co", "Co", "Co", "Co", "Co", "Co", "Co", "Co", "Co", "Co", "Co", "Co", "Co", "Co", "Co", "Co", "Co", "Co", "Co", "Co", "Co", "Co", "Co", "Co", "Co", "Co", "Co", "Co", "Co", "Co", "Co", "Co", "Co", "Co", "Co", "Co", "Co", "Co", "Co", "Co", "Co", "Co", "Co", "Co", "Co", "Co", "Co"], "positions_angstrom": [[-1.603, 4.808, 5.5], [-1.603, 8.013, 5.5], [-1.603, 11.219, 5.5], [-4.808, 8.013, 5.5], [1.602, 4.808, 5.5], [1.602, 8.013, 5.5], [-3.206, 3.206, 6.761], [-3.206, 6.411, 6.761], [-3.206, 9.616, 6.761], [-0.0, 0.0, 6.761], [-0.0, 3.206, 6.761], [-0.0, 6.411, 6.761], [-1.603, 4.808, 8.028], [-1.603, 8.014, 8.028], [-4.808, 4.808, 8.028], [-4.808, 8.014, 8.028], [1.603, 4.808, 8.028], [-1.603, 1.603, 8.028], [-3.205, 3.206, 9.328], [-3.205, 6.411, 9.328], [-3.205, 9.616, 9.328], [0.0, 0.0, 9.328], [-0.0, 3.206, 9.328], [-0.0, 6.411, 9.328], [-1.603, 4.808, 10.631], [-1.603, 8.014, 10.631], [-4.808, 4.808, 10.631], [-4.808, 8.014, 10.631], [1.603, 4.808, 10.631], [-1.603, 1.603, 10.631], [-3.206, 3.213, 11.941], [-3.202, 6.409, 11.925], [-3.203, 9.615, 11.95], [0.001, 0.001, 11.929], [0.005, 3.199, 11.942], [0.002, 6.409, 11.931], [-1.584, 4.79, 13.254], [-1.593, 8.03, 13.26], [-1.613, 11.215, 13.27], [-4.798, 8.016, 13.273], [1.6, 4.787, 13.263], [1.591, 8.029, 13.25], [-0.005, 9.646, 14.541], [-3.17, 6.404, 14.458], [-3.204, 9.615, 14.578], [3.167, 6.414, 14.473], [0.004, 3.178, 14.549], [0.005, 6.408, 14.501], [-1.53, 4.816, 15.792], [-1.557, 8.001, 15.783], [-1.628, 11.412, 15.804], [-4.771, 7.791, 15.806], [1.571, 4.797, 15.793], [1.534, 8.036, 15.77], [0.683, 14.984, 17.655], [2.061, 12.827, 17.431], [3.373, 10.675, 17.502], [-1.681, 15.037, 17.772], [-0.331, 12.807, 17.388], [0.945, 10.669, 17.741], [2.379, 8.576, 17.692], [-2.719, 12.852, 17.426], [-1.395, 10.656, 17.788], [-0.058, 8.567, 17.464], [4.497, 12.849, 17.4], [-0.527, 17.072, 17.606], [-0.458, 15.725, 19.612], [0.876, 13.513, 19.478], [2.197, 11.421, 19.534], [3.522, 9.336, 19.607], [-1.521, 13.53, 19.505], [-0.223, 11.444, 19.593], [1.135, 9.229, 19.576], [2.473, 7.124, 19.493], [-2.636, 11.464, 19.559], [1.96, 15.602, 19.575], [3.279, 13.529, 19.449], [4.591, 11.43, 19.499], [0.747, 14.963, 21.484], [2.082, 12.826, 21.484], [3.418, 10.689, 21.484], [-1.658, 14.963, 21.484], [-0.322, 12.826, 21.484], [1.014, 10.689, 21.484], [2.349, 8.552, 21.484], [-2.726, 12.826, 21.484], [-1.39, 10.689, 21.484], [-0.055, 8.552, 21.484], [4.486, 12.826, 21.484], [-0.589, 17.1, 21.484], [-0.5, 15.675, 23.488], [0.836, 13.538, 23.488], [2.171, 11.401, 23.488], [3.507, 9.264, 23.488], [-1.568, 13.538, 23.488], [-0.233, 11.401, 23.488], [1.103, 9.264, 23.488], [2.438, 7.127, 23.488], [-2.637, 11.401, 23.488], [1.904, 15.675, 23.488], [3.24, 13.538, 23.488], [4.575, 11.401, 23.488]]}, "structure_relaxed_by_DFT": {"cell_angstrom": [[3.205, 6.411, 0.0], [-6.411, 6.411, 0.0], [0.0, 0.0, 28.987]], "elements": ["Si", "Si", "Si", "Si", "Si", "Si", "W", "W", "W", "W", "W", "W", "Si", "Si", "Si", "Si", "Si", "Si", "Si", "Si", "Si", "Si", "Si", "Si", "W", "W", "W", "W", "W", "W", "Si", "Si", "Si", "Si", "Si", "Si", "Si", "Si", "Si", "Si", "Si", "Si", "W", "W", "W", "W", "W", "W", "Si", "Si", "Si", "Si", "Si", "Si", "Co", "Co", "Co", "Co", "Co", "Co", "Co", "Co", "Co", "Co", "Co", "Co", "Co", "Co", "Co", "Co", "Co", "Co", "Co", "Co", "Co", "Co", "Co", "Co", "Co", "Co", "Co", "Co", "Co", "Co", "Co", "Co", "Co", "Co", "Co", "Co", "Co", "Co", "Co", "Co", "Co", "Co", "Co", "Co", "Co", "Co", "Co", "Co"], "positions_angstrom": [[-1.603, 4.808, 5.5], [-1.603, 8.013, 5.5], [-1.603, 11.219, 5.5], [-4.808, 8.013, 5.5], [1.602, 4.808, 5.5], [1.602, 8.013, 5.5], [-3.206, 3.206, 6.761], [-3.206, 6.411, 6.761], [-3.206, 9.616, 6.761], [-0.0, 0.0, 6.761], [-0.0, 3.206, 6.761], [-0.0, 6.411, 6.761], [-1.603, 4.808, 8.028], [-1.603, 8.014, 8.028], [-4.808, 4.808, 8.028], [-4.808, 8.014, 8.028], [1.603, 4.808, 8.028], [-1.603, 1.603, 8.028], [-3.205, 3.206, 9.328], [-3.205, 6.411, 9.328], [-3.205, 9.616, 9.328], [0.0, 0.0, 9.328], [0.0, 3.206, 9.328], [0.0, 6.411, 9.328], [-1.603, 4.808, 10.631], [-1.603, 8.014, 10.631], [-4.808, 4.808, 10.631], [-4.808, 8.014, 10.631], [1.603, 4.808, 10.631], [-1.603, 1.603, 10.631], [-3.212, 3.219, 11.936], [-3.206, 6.409, 11.921], [-3.206, 9.614, 11.94], [-0.0, 0.003, 11.923], [0.003, 3.196, 11.93], [-0.001, 6.412, 11.926], [-1.578, 4.79, 13.233], [-1.591, 8.027, 13.241], [-1.624, 11.217, 13.25], [-4.798, 8.011, 13.243], [1.591, 4.795, 13.232], [1.574, 8.04, 13.234], [-0.012, 9.668, 14.559], [-3.175, 6.404, 14.468], [-3.211, 9.602, 14.562], [3.155, 6.416, 14.487], [0.01, 3.169, 14.532], [0.005, 6.422, 14.523], [-1.531, 4.795, 15.758], [-1.597, 8.019, 15.775], [-1.655, 11.41, 15.798], [-4.779, 7.814, 15.794], [1.574, 4.752, 15.741], [1.564, 8.085, 15.765], [0.688, 14.959, 17.755], [2.071, 12.781, 17.459], [3.402, 10.674, 17.561], [-1.674, 15.067, 17.813], [-0.328, 12.794, 17.488], [0.955, 10.61, 17.778], [2.379, 8.596, 17.787], [-2.697, 12.844, 17.553], [-1.345, 10.606, 17.809], [-0.059, 8.528, 17.49], [4.534, 12.817, 17.346], [-0.478, 17.069, 17.616], [-0.357, 15.77, 19.707], [0.993, 13.559, 19.604], [2.287, 11.468, 19.591], [3.622, 9.369, 19.724], [-1.414, 13.601, 19.612], [-0.128, 11.499, 19.664], [1.212, 9.301, 19.689], [2.587, 7.167, 19.616], [-2.523, 11.496, 19.641], [2.06, 15.683, 19.675], [3.401, 13.561, 19.492], [4.694, 11.476, 19.519], [0.758, 14.96, 21.691], [2.094, 12.823, 21.691], [3.43, 10.686, 21.691], [-1.646, 14.96, 21.691], [-0.31, 12.823, 21.691], [1.026, 10.686, 21.691], [2.361, 8.549, 21.691], [-2.714, 12.823, 21.691], [-1.378, 10.686, 21.691], [-0.043, 8.549, 21.691], [4.498, 12.823, 21.691], [-0.577, 17.097, 21.691], [-0.488, 15.672, 23.695], [0.847, 13.535, 23.695], [2.183, 11.398, 23.695], [3.519, 9.261, 23.695], [-1.557, 13.535, 23.695], [-0.221, 11.398, 23.695], [1.114, 9.261, 23.695], [2.45, 7.124, 23.695], [-2.625, 11.398, 23.695], [1.916, 15.672, 23.695], [3.252, 13.535, 23.695], [4.587, 11.398, 23.695]]}, "notes_on_the_results": {"warnings": ["By PET-MAD's energies of known phases, these two would react, by 0.42 eV an atom. This is their contact before any new phase has grown."]}, "run_times": ["search of a film's placings with PET-MAD (102 atoms): 56 s on 16 vCPUs (AMD EPYC).", "r²SCAN+rVV10 relaxation of a slab (102 atoms): 967 s on 60 vCPUs (Intel Xeon).", "r²SCAN+rVV10 relaxation of a slab, 4 runs (48 to 54 atoms): 35 to 1,913 s each on 16 vCPUs (AMD EPYC, Intel Xeon)."]}